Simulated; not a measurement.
{"material": "amorphous Be₀.₅Si₀.₅O₁.₀₉N₀.₂₇ on Ge", "family": "amorphous insulators on silicon, germanium and other cubic channels", "design": {"channel": "Ge", "host": "Si", "guest": "Be", "share": 0.5, "nitrogen": 0.2}, "what": "one cell of amorphous Be₀.₅Si₀.₅O₁.₀₉N₀.₂₇", "formula": "Be28N16O60Si28", "method": "Quenched from the melt with the learned potential PET-MAD, which also gave the vibrations, and relaxed with its cell in r²SCAN (our DFT code). The gap with vibrations is from one snapshot, so its difference from the gap at rest is noisy. A gap is at Γ. It passes over one filled level for every 20 anions, and up to as many empty ones that are spread over fewer than ten atoms. The optical permittivity is from r²SCAN in VASP.", "check_against_measurements": {"summary": "This method failed its check, against internal photoemission from one group on 12 channels and photoemission from seven groups on silicon. Between channels, a change in the insulator's conduction edge over the channel's valence edge was 0.68 eV off (root mean square), where 0.5 was allowed and predicting no change gives 0.70. A change of insulator was 0.69 eV off for electrons, against 0.64, and 0.87 for holes, against 0.92. Without silica, both were about twice as far off as predicting no change. Against internal photoemission, the conduction edges of insulators other than silica lay 0.5 eV too low on silicon, on average, and 0.5 eV too high on germanium. Barriers for holes were 0.7 eV too high on average, and Al₂O₃'s and HfO₂'s on silicon 0.9 to 2.3 eV too high. Nine of the alloy channels weren't compared, SiGe among them. The channel's gap, which the barrier for electrons subtracts, is unchecked, as are the density, the permittivity and the bonds.", "properties": {}}, "caveats": ["By our own rule, a cell is partly crystallised if its cations' strongest Bragg peak is over half a perfect crystal's. Glassy ones have 0.15 to 0.4 of it, and some lie between.", "The hybrid's gaps of these glasses can miss those of real films by about 2 eV either way. Silica's is 9.9 eV against a measured 8.9 (Afanas'ev and Stesmans, 2000)."], "quench_ps": 14.7, "partly_crystallised": false, "density_g_cm3": 2.298, "optical_permittivity_zz": 2.514, "gap_ev": {"r2scan": 4.254, "hse06": 5.207, "dielectric_dependent_pbe0": 7.276, "dielectric_dependent_pbe0_with_vibrations": 7.051}, "cations": {"Be": {"anions_around": 3.25, "median_bond_angstrom": 1.611}, "Si": {"anions_around": 4.0, "median_bond_angstrom": 1.656}}, "largest_force_left_ev_angstrom": 0.029, "structure_from_learned_potential": {"lattice_angstrom": [[11.768, 0.0, 0.0], [0.0, 11.768, 0.0], [0.0, 0.0, 11.768]], "sites_fractional": [["Si", 0.4766, 0.7059, 0.6619], ["Be", 0.5799, 0.7019, 0.4438], ["N", 0.0119, 0.4019, 0.0295], ["O", 0.2595, 0.415, 0.0419], ["O", 0.6007, 0.6852, 0.7162], ["O", 0.6355, 0.0373, 0.333], ["Si", 0.1951, 0.5711, 0.2992], ["Si", 0.5599, 0.1172, 0.8257], ["Be", 0.7314, 0.8206, 0.0624], ["O", 0.145, 0.2794, 0.1664], ["O", 0.8011, 0.7348, 0.6212], ["Be", 0.9703, 0.3395, 0.7612], ["N", 0.6592, 0.1398, 0.5169], ["Si", 0.7554, 0.2578, 0.8695], ["O", 0.3119, 0.6349, 0.2698], ["O", 0.4169, 0.3692, 0.2828], ["Be", 0.4342, 0.6696, 0.2458], ["O", 0.9316, 0.2131, 0.2078], ["Be", 0.2241, 0.0624, 0.7998], ["N", 0.4588, 0.7787, 0.1636], ["O", 0.0519, 0.2823, 0.6792], ["O", 0.8247, 0.2124, 0.4014], ["O", 0.1172, 0.0745, 0.5811], ["Be", 0.1823, 0.8754, 0.9145], ["O", 0.867, 0.4057, 0.2956], ["O", 0.1835, 0.5535, 0.7757], ["N", 0.6614, 0.3779, 0.4207], ["Si", 0.0426, 0.7697, 0.2806], ["Si", 0.3676, 0.3926, 0.9631], ["O", 0.4012, 0.799, 0.7407], ["O", 0.8203, 0.5164, 0.9484], ["Si", 0.9175, 0.88, 0.926], ["Be", 0.8101, 0.8391, 0.3752], ["N", 0.4777, 0.7585, 0.531], ["N", 0.6981, 0.1441, 0.7935], ["Be", 0.3213, 0.1562, 0.3884], ["Si", 0.1379, 0.4056, 0.1038], ["Be", 0.6004, 0.4686, 0.4985], ["Si", 0.5769, 0.2503, 0.0428], ["Si", 0.6731, 0.6796, 0.2719], ["O", 0.0382, 0.2895, 0.3937], ["O", 0.2894, 0.9089, 0.5656], ["Si", 0.1145, 0.1658, 0.6782], ["Be", 0.153, 0.3409, 0.4083], ["O", 0.6394, 0.6004, 0.518], ["Si", 0.358, 0.2564, 0.7565], ["Be", 0.7437, 0.4432, 0.3434], ["Be", 0.8539, 0.7261, 0.1494], ["N", 0.2587, 0.9178, 0.1871], ["Si", 0.0101, 0.0568, 0.9148], ["O", 0.2313, 0.0498, 0.3883], ["Si", 0.5219, 0.8728, 0.075], ["O", 0.5582, 0.2069, 0.1743], ["O", 0.2586, 0.1652, 0.7144], ["Be", 0.307, 0.5462, 0.7944], ["O", 0.4846, 0.3547, 0.0256], ["O", 0.8292, 0.055, 0.6531], ["O", 0.3939, 0.8836, 0.3627], ["O", 0.7688, 0.5284, 0.6845], ["O", 0.5124, 0.9899, 0.7953], ["O", 0.011, 0.6726, 0.7045], ["Si", 0.5509, 0.0848, 0.4396], ["N", 0.2734, 0.9409, 0.816], ["Be", 0.2004, 0.0048, 0.5124], ["Si", 0.9185, 0.7741, 0.6879], ["Si", 0.7213, 0.2678, 0.4844], ["Be", 0.8784, 0.9658, 0.5669], ["Be", 0.104, 0.7059, 0.0175], ["N", 0.7115, 0.2889, 0.0072], ["O", 0.7514, 0.5641, 0.2966], ["Si", 0.9443, 0.5328, 0.0128], ["Be", 0.7266, 0.4213, 0.9501], ["O", 0.4285, 0.4551, 0.4864], ["O", 0.7639, 0.2941, 0.6154], ["O", 0.3497, 0.3678, 0.6776], ["O", 0.3258, 0.2814, 0.8858], ["N", 0.8752, 0.0183, 0.8937], ["O", 0.9037, 0.7794, 0.2819], ["Si", 0.0526, 0.5804, 0.8008], ["O", 0.9113, 0.5926, 0.137], ["O", 0.0927, 0.0644, 0.208], ["O", 0.0948, 0.6596, 0.344], ["Si", 0.4157, 0.8812, 0.4958], ["Be", 0.2015, 0.8234, 0.1092], ["Be", 0.483, 0.2606, 0.2742], ["Si", 0.4145, 0.9054, 0.8401], ["O", 0.5716, 0.429, 0.6332], ["O", 0.0875, 0.7623, 0.1474], ["O", 0.027, 0.1647, 0.0123], ["O", 0.6424, 0.9019, 0.0236], ["Si", 0.3404, 0.3947, 0.3912], ["O", 0.435, 0.8699, 0.966], ["O", 0.3873, 0.4977, 0.8801], ["Be", 0.7002, 0.4011, 0.6851], ["O", 0.5335, 0.1462, 0.9579], ["Si", 0.0518, 0.1797, 0.1534], ["N", 0.2146, 0.4623, 0.3896], ["O", 0.214, 0.7735, 0.9875], ["Si", 0.7064, 0.6379, 0.6352], ["O", 0.4794, 0.1977, 0.7441], ["O", 0.2748, 0.2713, 0.4325], ["O", 0.9631, 0.8783, 0.6151], ["O", 0.1338, 0.515, 0.1855], ["Si", 0.4389, 0.4564, 0.6237], ["N", 0.7206, 0.3853, 0.8178], ["Be", 0.2911, 0.8756, 0.6928], ["O", 0.5446, 0.6436, 0.3194], ["Si", 0.3909, 0.888, 0.2265], ["Be", 0.8067, 0.0505, 0.7817], ["N", 0.4536, 0.1475, 0.354], ["O", 0.4816, 0.9845, 0.1653], ["Be", 0.9698, 0.2878, 0.9719], ["Si", 0.9215, 0.2816, 0.328], ["O", 0.6964, 0.7683, 0.3809], ["N", 0.0303, 0.6231, 0.9397], ["O", 0.903, 0.2616, 0.8588], ["O", 0.4013, 0.5833, 0.677], ["O", 0.0958, 0.103, 0.8083], ["O", 0.8246, 0.9549, 0.4422], ["O", 0.4907, 0.9925, 0.5247], ["O", 0.0917, 0.8852, 0.3419], ["Be", 0.7447, 0.0563, 0.414], ["Be", 0.8627, 0.5257, 0.2367], ["O", 0.8644, 0.8218, 0.0395], ["Be", 0.7331, 0.1511, 0.6443], ["Be", 0.8218, 0.4866, 0.8052], ["N", 0.0593, 0.925, 0.9429], ["O", 0.9634, 0.4688, 0.7817], ["Be", 0.5417, 0.0845, 0.2391], ["N", 0.7148, 0.7229, 0.1484], ["Si", 0.1719, 0.9796, 0.2805], ["O", 0.88, 0.8029, 0.8182]]}, "structure_after_r2scan": {"lattice_angstrom": [[11.603, -0.128, -0.01], [-0.128, 11.771, -0.304], [-0.01, -0.304, 11.769]], "sites_fractional": [["Si", 0.473, 0.708, 0.6586], ["Be", 0.5763, 0.6961, 0.444], ["N", 0.0117, 0.4025, 0.028], ["O", 0.2618, 0.4291, 0.0465], ["O", 0.5997, 0.6975, 0.7139], ["O", 0.6411, 0.032, 0.3328], ["Si", 0.1973, 0.575, 0.3038], ["Si", 0.5534, 0.1184, 0.8215], ["Be", 0.7307, 0.8079, 0.0624], ["O", 0.1508, 0.2807, 0.1574], ["O", 0.8067, 0.7273, 0.6141], ["Be", 0.9596, 0.3374, 0.7555], ["N", 0.6686, 0.1373, 0.5182], ["Si", 0.7507, 0.2607, 0.8689], ["O", 0.3101, 0.6397, 0.2624], ["O", 0.4288, 0.371, 0.2826], ["Be", 0.433, 0.6726, 0.2366], ["O", 0.9341, 0.2171, 0.2066], ["Be", 0.2145, 0.0627, 0.7945], ["N", 0.4536, 0.7756, 0.1511], ["O", 0.044, 0.2776, 0.6754], ["O", 0.8366, 0.2177, 0.4056], ["O", 0.1065, 0.0664, 0.5732], ["Be", 0.1764, 0.8776, 0.9105], ["O", 0.8731, 0.41, 0.3021], ["O", 0.1845, 0.5496, 0.7783], ["N", 0.6654, 0.3715, 0.4243], ["Si", 0.0493, 0.7725, 0.2839], ["Si", 0.3681, 0.3967, 0.9655], ["O", 0.391, 0.7984, 0.7365], ["O", 0.8177, 0.5196, 0.9541], ["Si", 0.9097, 0.8771, 0.9278], ["Be", 0.8139, 0.8332, 0.3809], ["N", 0.4732, 0.7572, 0.5286], ["N", 0.6934, 0.1445, 0.7897], ["Be", 0.3289, 0.1626, 0.391], ["Si", 0.1379, 0.4075, 0.1045], ["Be", 0.5933, 0.4606, 0.4994], ["Si", 0.5753, 0.2516, 0.0445], ["Si", 0.6725, 0.6742, 0.2727], ["O", 0.0485, 0.297, 0.3917], ["O", 0.2852, 0.9073, 0.5594], ["Si", 0.1023, 0.1599, 0.6732], ["Be", 0.1631, 0.3504, 0.4114], ["O", 0.6328, 0.5951, 0.5195], ["Si", 0.3507, 0.2571, 0.7546], ["Be", 0.7457, 0.4403, 0.347], ["Be", 0.8556, 0.7249, 0.1542], ["N", 0.2643, 0.927, 0.184], ["Si", 0.0014, 0.0542, 0.9104], ["O", 0.2381, 0.0569, 0.3896], ["Si", 0.52, 0.8672, 0.0656], ["O", 0.5636, 0.2063, 0.1741], ["O", 0.2491, 0.1633, 0.7108], ["Be", 0.3094, 0.5462, 0.8002], ["O", 0.4822, 0.3549, 0.0303], ["O", 0.8374, 0.0587, 0.658], ["O", 0.3969, 0.8765, 0.3578], ["O", 0.7617, 0.5337, 0.6941], ["O", 0.5063, 0.9894, 0.788], ["O", 0.0163, 0.6716, 0.7085], ["Si", 0.5553, 0.084, 0.4393], ["N", 0.2646, 0.9432, 0.8111], ["Be", 0.1958, 0.0003, 0.5044], ["Si", 0.9206, 0.7688, 0.6905], ["Si", 0.7304, 0.2676, 0.4878], ["Be", 0.8862, 0.9636, 0.5748], ["Be", 0.104, 0.7088, 0.0178], ["N", 0.71, 0.2933, 0.008], ["O", 0.7451, 0.556, 0.2925], ["Si", 0.9455, 0.5326, 0.0153], ["Be", 0.7214, 0.4243, 0.9542], ["O", 0.4397, 0.456, 0.4902], ["O", 0.7718, 0.2977, 0.6207], ["O", 0.3462, 0.3648, 0.6751], ["O", 0.3178, 0.2862, 0.8845], ["N", 0.8637, 0.0124, 0.8951], ["O", 0.9085, 0.7788, 0.286], ["Si", 0.0521, 0.5786, 0.8019], ["O", 0.9142, 0.5926, 0.1426], ["O", 0.0948, 0.0692, 0.2064], ["O", 0.1011, 0.6689, 0.3511], ["Si", 0.4144, 0.879, 0.4921], ["Be", 0.2076, 0.8265, 0.1066], ["Be", 0.4964, 0.2631, 0.28], ["Si", 0.4058, 0.9088, 0.8362], ["O", 0.5719, 0.4228, 0.6379], ["O", 0.0945, 0.762, 0.1505], ["O", 0.0236, 0.1646, 0.009], ["O", 0.6425, 0.8792, 0.0099], ["Si", 0.3496, 0.4015, 0.3889], ["O", 0.4275, 0.8797, 0.9619], ["O", 0.3925, 0.4975, 0.882], ["Be", 0.6986, 0.402, 0.6898], ["O", 0.5282, 0.1467, 0.9555], ["Si", 0.0539, 0.1808, 0.15], ["N", 0.2262, 0.4723, 0.393], ["O", 0.211, 0.7793, 0.9818], ["Si", 0.7039, 0.6379, 0.6363], ["O", 0.4724, 0.1971, 0.7436], ["O", 0.2826, 0.2804, 0.43], ["O", 0.9672, 0.8762, 0.6266], ["O", 0.1255, 0.5102, 0.1978], ["Si", 0.4398, 0.4541, 0.6291], ["N", 0.7162, 0.3865, 0.8213], ["Be", 0.2822, 0.8747, 0.6854], ["O", 0.5394, 0.6439, 0.3141], ["Si", 0.3951, 0.8878, 0.2227], ["Be", 0.8012, 0.0496, 0.7832], ["N", 0.4628, 0.1511, 0.3558], ["O", 0.4915, 0.9804, 0.1638], ["Be", 0.9675, 0.2859, 0.9695], ["Si", 0.9283, 0.2872, 0.3297], ["O", 0.6992, 0.7607, 0.3875], ["N", 0.0292, 0.6221, 0.9417], ["O", 0.8987, 0.2605, 0.8562], ["O", 0.4023, 0.5825, 0.6804], ["O", 0.0838, 0.0992, 0.8016], ["O", 0.8302, 0.9501, 0.45], ["O", 0.4905, 0.9939, 0.5209], ["O", 0.098, 0.8944, 0.3428], ["Be", 0.7476, 0.0458, 0.4212], ["Be", 0.8632, 0.5241, 0.2385], ["O", 0.8651, 0.8181, 0.0424], ["Be", 0.7393, 0.152, 0.6454], ["Be", 0.8169, 0.4905, 0.8113], ["N", 0.0533, 0.927, 0.9402], ["O", 0.9579, 0.4679, 0.7802], ["Be", 0.5499, 0.0845, 0.2387], ["N", 0.7163, 0.7206, 0.1539], ["Si", 0.176, 0.9886, 0.2779], ["O", 0.872, 0.793, 0.8196]]}, "run_times": ["r²SCAN and HSE06 on the channel's crystal in our DFT code (8 atoms): 44 s on 16 vCPUs (Intel Xeon).", "melt, quench and vibrations of the glass with PET-MAD, 6 runs (132 atoms): 3,693 to 4,147 s each on 4 vCPUs (AMD EPYC).", "r²SCAN relaxation of the glass in our DFT code, 6 runs (132 atoms): 195 to 330 s each on 16 vCPUs (AMD EPYC, Intel Xeon).", "levels of the glass in our DFT code, once with HSE06 and twice with dielectric-dependent PBE0, 6 runs (132 atoms): 140 to 276 s each on 16 vCPUs (AMD EPYC, Intel Xeon).", "melt and quench of the insulator on the channel with PET-MAD, 10 runs (268 atoms): 1,279 to 1,551 s each on 16 vCPUs (AMD EPYC).", "r²SCAN relaxation of the stack in our DFT code, 10 runs (268 atoms): 266 to 785 s each on 16 vCPUs (AMD EPYC, Intel Xeon)."]}